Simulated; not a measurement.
{"formula": "CuIn2PS2", "space_group": "I-4m2", "property": "shifts of the vibrations at Γ with pressure", "method": {"name": "harmonic modes at Γ, from force constants by perturbation theory in r²SCAN, in cells with 1% less and more volume, with the shape and atoms relaxed", "program": "The DFT code, with our own scripts for the modes and their slopes", "known_error": "In our tests on 14 insulators without moments, half of 62 measured slopes, all under 10 cm⁻¹ per GPa, were met within 0.4, and nine in ten within 1.1."}, "notes": ["A Grüneisen parameter is −d ln ν/d ln V, and a slope is that times the frequency over the bulk modulus, both at zero pressure and 0 K.", "In our tests, two codes' Grüneisen parameters differed by up to 0.15 for lines above 170 cm⁻¹, and mostly by up to 0.4 for those from 90 to 150, and none under 90 was compared. For a line near 90 cm⁻¹ that pressure softens fast, they were −5.9 and −4.4.", "Polar modes are taken at their transverse frequencies.", "The remaining notes are on the crystal's structure and ground state.", "r²SCAN puts Cu's and Ag's filled d levels too high, so such a compound's gap is typically 0.6 to 1.1 eV too narrow, and can close."], "structure": {"cell": {"a": 4.039, "c": 16.707}, "sites": [["Cu", "2a", 0, 0, 0], ["In", "4e", 0, 0, 0.3409], ["P", "2c", 0, 0.5, 0.25], ["S", "4f", 0, 0.5, 0.5699]], "relaxed_in": "r²SCAN", "starting_structure": "a calculated one, made by putting other elements into a structure from the Materials Project or the Crystallography Open Database and relaxing it with the learned potential PET-OMat"}, "values": {"highest_mode_slope_cm-1_per_GPa": 5.5, "highest_mode_gruneisen_parameter": 1.18, "least_gruneisen_parameter_of_modes_from_50_cm-1": -1.5, "modes": [{"frequency_cm-1": 57, "symmetry": "E", "allowed_in": "Raman and infrared", "gruneisen_parameter": -1.5, "slope_cm-1_per_GPa": -1.2, "kinetic_energy_and_motion": "In 55%, Cu 29%"}, {"frequency_cm-1": 68, "symmetry": "E", "allowed_in": "Raman and infrared", "gruneisen_parameter": -0.4, "slope_cm-1_per_GPa": -0.4, "kinetic_energy_and_motion": "In 53%, Cu 34%"}, {"frequency_cm-1": 115, "symmetry": "B2", "allowed_in": "Raman and infrared", "gruneisen_parameter": 2.3, "slope_cm-1_per_GPa": 3.7, "kinetic_energy_and_motion": "Cu 82%"}, {"frequency_cm-1": 148, "symmetry": "A1", "allowed_in": "Raman", "gruneisen_parameter": 1.3, "slope_cm-1_per_GPa": 2.7, "kinetic_energy_and_motion": "In 85%"}, {"frequency_cm-1": 219, "symmetry": "E", "allowed_in": "Raman and infrared", "gruneisen_parameter": 3.22, "slope_cm-1_per_GPa": 9.9, "kinetic_energy_and_motion": "S 76%, Cu 20%; stretches Cu–S"}, {"frequency_cm-1": 259, "symmetry": "B2", "allowed_in": "Raman and infrared", "gruneisen_parameter": 1.52, "slope_cm-1_per_GPa": 5.5, "kinetic_energy_and_motion": "S 82%, In 17%"}, {"frequency_cm-1": 289, "symmetry": "E", "allowed_in": "Raman and infrared", "gruneisen_parameter": 1.64, "slope_cm-1_per_GPa": 6.7, "kinetic_energy_and_motion": "S 78%"}, {"frequency_cm-1": 314, "symmetry": "A1", "allowed_in": "Raman", "gruneisen_parameter": 1.3, "slope_cm-1_per_GPa": 5.8, "kinetic_energy_and_motion": "S 85%"}, {"frequency_cm-1": 321, "symmetry": "E", "allowed_in": "Raman and infrared", "gruneisen_parameter": 1.18, "slope_cm-1_per_GPa": 5.3, "kinetic_energy_and_motion": "P 77%"}, {"frequency_cm-1": 333, "symmetry": "B2", "allowed_in": "Raman and infrared", "gruneisen_parameter": 1.18, "slope_cm-1_per_GPa": 5.5, "kinetic_energy_and_motion": "P 89%"}], "bulk_modulus_GPa": 71, "percent_change_of_axes_for_1_percent_of_volume": {"a": 0.31, "c": 0.38}}, "ground_state": {"method": "r²SCAN", "program": "dft", "energy_above_hull_meV_per_atom": 16, "magnetic_order": "none"}, "notes_on_the_results": {"notes": ["A separate calculation of its harmonic spectrum, by frozen waves, found no imaginary mode at its own wavevectors."]}, "run_times": {"this_property": ["r²SCAN relaxation in a fixed cell, 5 runs (6 atoms, 400 k-points): from 13 s (1 step) to 27 s (4 steps) on 4 vCPUs (AMD EPYC), summing to 99 s.", "r²SCAN DFPT Γ-point phonons with their ground state, 4 runs (6 atoms): from 25 s (400 k-points) to 51 s (1,125 k-points) on 16 vCPUs, summing to 2.9 min.", "Together these used 52 vCPU-minutes."]}}